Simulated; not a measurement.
{"formula": "Ca3ZnGe5O14", "space_group": "P321", "property": "phonon spectrum", "method": {"name": "harmonic phonons by finite displacements in r²SCAN", "program": "The DFT code for the forces and phonopy 4.13 for the interpolation, with our own scripts for the force constants and sums", "known_error": "In our tests of r²SCAN on insulators without moments, the highest optical frequency at Γ, without any longitudinal shift, was typically 1.3% from the measured one (91 crystals) and the entropy at 298 K 1.2% (62), with nine in ten within about 6 and 4%, but one soft polar mode was 30% too low."}, "notes": ["The force constants are from frozen waves at 6 distinct wavevectors, on a superlattice that is at least 16 Å across.", "The LO–TO splitting is from Born charges and ε∞ found by perturbation theory with r²SCAN.", "The optical frequencies at Γ are without the shift of the longitudinal modes.", "The sums over the modes are given whether or not the crystal survives to each temperature, and leave out anharmonicity and thermal expansion.", "An instability between the calculated wavevectors could be missed, as could a weak one to a uniform strain.", "The Debye temperature is that of a Debye spectrum with the same mean frequency, and can lie far from the usual one, which rests on the sound waves.", "The dispersion's lines are in the reciprocal axes of the conventional cell, and run from Γ up to the wave that doubles the primitive cell. A point with * is interpolated, which is least sure for the lowest branches, and can make a real mode imaginary. At ζ = 0 the longitudinal modes have their shift for that direction.", "The remaining notes are on the crystal's structure and ground state.", "The gap in r²SCAN is typically 20 to 30% too narrow, by our tests."], "structure": {"cell": {"a": 8.013, "c": 5.071}, "sites": [["Ca", "3e", 0.4138, 0, 0], ["Zn", "1a", 0, 0, 0], ["Ge", "2d", "1/3", "2/3", 0.5229], ["Ge", "3f", 0.7598, 0, 0.5], ["O", "2d", "1/3", "2/3", 0.1864], ["O", "6g", 0.0845, 0.2318, 0.258], ["O", "6g", 0.1434, 0.6797, 0.6848]], "relaxed_in": "r²SCAN", "starting_structure": "a calculated one from the Alexandria database"}, "values": {"has_imaginary_modes": false, "highest_frequency_cm-1": 872, "optical_frequencies_at_gamma_cm-1": [73, 86, 86, 102, 112, 112, 122, 122, 134, 134, 163, 165, 169, 169, 173, 176, 207, 207, 218, 218, 221, 229, 240, 240, 254, 254, 260, 260, 280, 280, 280, 286, 287, 308, 308, 338, 338, 359, 359, 382, 382, 386, 438, 445, 445, 509, 542, 542, 556, 556, 564, 573, 712, 712, 716, 716, 772, 782, 798, 798, 804, 804, 823, 825, 825, 837], "highest_longitudinal_frequency_at_gamma_cm-1": 870, "frequencies_at_zone_boundary_cm-1": {"M": [42, 54, 55, 73, 76, 90, 108, 110, 128, 130, 135, 139, 149, 156, 167, 175, 180, 187, 190, 193, 197, 209, 214, 218, 220, 239, 241, 254, 254, 258, 267, 276, 286, 289, 294, 296, 310, 315, 336, 338, 350, 377, 389, 397, 418, 438, 448, 461, 508, 544, 547, 553, 563, 564, 567, 713, 713, 717, 768, 784, 787, 796, 798, 798, 814, 828, 829, 833, 839], "A": [66, 66, 96, 96, 99, 103, 103, 110, 122, 122, 140, 140, 148, 153, 153, 163, 176, 176, 183, 200, 206, 206, 210, 218, 226, 226, 239, 251, 251, 274, 276, 279, 280, 280, 282, 282, 314, 314, 331, 331, 364, 364, 376, 376, 390, 445, 445, 464, 466, 548, 548, 553, 553, 576, 600, 715, 715, 726, 726, 747, 787, 787, 804, 816, 822, 822, 823, 825, 872], "L": [70, 84, 95, 98, 99, 108, 112, 120, 124, 132, 133, 134, 149, 157, 157, 161, 166, 169, 187, 192, 194, 205, 217, 221, 225, 236, 243, 246, 249, 265, 269, 273, 281, 286, 292, 303, 308, 319, 321, 328, 354, 368, 374, 379, 416, 437, 437, 468, 469, 545, 551, 553, 556, 580, 588, 711, 714, 725, 729, 770, 777, 796, 799, 809, 820, 822, 832, 841, 849]}, "dispersion_cm-1": {"(ζ, 0, 0)": {"ζ = 0": [0, 0, 0, 73, 86, 91, 102, 112, 121, 122, 134, 134, 144, 163, 165, 169, 173, 176, 177, 207, 212, 218, 221, 224, 229, 240, 247, 254, 256, 260, 274, 280, 280, 286, 287, 292, 308, 320, 338, 346, 359, 380, 382, 386, 421, 438, 445, 461, 509, 542, 543, 556, 561, 564, 573, 712, 712, 716, 772, 782, 787, 798, 798, 804, 809, 823, 825, 837, 842], "ζ = 1/4*": [28, 30, 56, 63, 80, 90, 100, 115, 124, 127, 133, 141, 148, 160, 162, 169, 175, 178, 190, 200, 210, 212, 216, 222, 225, 238, 242, 250, 256, 259, 269, 280, 282, 284, 298, 300, 308, 315, 335, 342, 354, 381, 385, 391, 420, 438, 447, 462, 509, 543, 545, 555, 562, 564, 570, 712, 713, 716, 770, 783, 787, 797, 798, 801, 812, 824, 829, 834, 841], "ζ = 1/2": [42, 54, 55, 73, 76, 90, 108, 110, 128, 130, 135, 139, 149, 156, 167, 175, 180, 187, 190, 193, 197, 209, 214, 218, 220, 239, 241, 254, 254, 258, 267, 276, 286, 289, 294, 296, 310, 315, 336, 338, 350, 377, 389, 397, 418, 438, 448, 461, 508, 544, 547, 553, 563, 564, 567, 713, 713, 717, 768, 784, 787, 796, 798, 798, 814, 828, 829, 833, 839]}, "(ζ, ζ, 0)": {"ζ = 0": [0, 0, 0, 73, 86, 91, 102, 112, 121, 122, 134, 134, 144, 163, 165, 169, 173, 176, 177, 207, 212, 218, 221, 224, 229, 240, 247, 254, 256, 260, 274, 280, 280, 286, 287, 292, 308, 320, 338, 346, 359, 380, 382, 386, 421, 438, 445, 461, 509, 542, 543, 556, 561, 564, 573, 712, 712, 716, 772, 782, 787, 798, 798, 804, 809, 823, 825, 837, 842], "ζ = 1/3*": [42, 42, 50, 84, 89, 89, 116, 116, 118, 119, 136, 136, 144, 172, 172, 179, 183, 183, 190, 190, 199, 202, 202, 211, 236, 236, 246, 246, 251, 255, 275, 275, 286, 296, 296, 296, 309, 309, 335, 345, 345, 364, 398, 398, 415, 439, 455, 455, 508, 545, 550, 550, 564, 565, 565, 714, 714, 717, 768, 785, 789, 789, 798, 798, 819, 827, 827, 836, 836], "ζ = 1/2": [42, 54, 55, 73, 76, 90, 108, 110, 128, 130, 135, 139, 149, 156, 167, 175, 180, 187, 190, 193, 197, 209, 214, 218, 220, 239, 241, 254, 254, 258, 267, 276, 286, 289, 294, 296, 310, 315, 336, 338, 350, 377, 389, 397, 418, 438, 448, 461, 508, 544, 547, 553, 563, 564, 567, 713, 713, 717, 768, 784, 787, 796, 798, 798, 814, 828, 829, 833, 839]}, "(0, 0, ζ)": {"ζ = 0": [0, 0, 0, 73, 86, 86, 112, 112, 122, 122, 134, 134, 136, 165, 165, 169, 169, 173, 193, 207, 207, 218, 218, 221, 232, 240, 240, 254, 254, 260, 260, 280, 280, 280, 287, 308, 308, 338, 338, 342, 359, 359, 382, 382, 386, 440, 445, 445, 509, 542, 542, 556, 556, 564, 607, 712, 712, 716, 716, 772, 787, 798, 804, 804, 822, 825, 825, 837, 870], "ζ = 1/4": [42, 47, 77, 84, 91, 107, 116, 119, 119, 123, 125, 132, 144, 146, 156, 167, 173, 181, 190, 195, 201, 210, 216, 221, 227, 232, 237, 249, 251, 268, 269, 270, 289, 289, 293, 306, 307, 316, 330, 334, 356, 365, 380, 385, 389, 438, 444, 451, 495, 543, 547, 553, 556, 570, 604, 708, 716, 718, 729, 756, 794, 796, 800, 804, 811, 824, 833, 835, 871], "ζ = 1/2": [66, 66, 96, 96, 99, 103, 103, 110, 122, 122, 140, 140, 148, 153, 153, 163, 176, 176, 183, 200, 206, 206, 210, 218, 226, 226, 239, 251, 251, 274, 276, 279, 280, 280, 282, 282, 314, 314, 331, 331, 364, 364, 376, 376, 390, 445, 445, 464, 466, 548, 548, 553, 553, 576, 600, 715, 715, 726, 726, 747, 787, 787, 804, 816, 822, 822, 823, 825, 872]}}, "density_of_states": {"bin_width_cm-1": 50, "percent_of_modes": [1, 6, 12, 10, 11, 11, 8, 5, 4, 2, 3, 6, 0, 0, 6, 5, 9, 1]}, "mean_frequency_cm-1": 377, "mean_frequency_by_element_cm-1": {"Ca": 197, "Zn": 182, "Ge": 286, "O": 461}, "debye_temperature_of_the_mean_frequency_K": 722, "widest_gap_cm-1": 100, "branch_groups": [{"branches": 45, "range_cm-1": [0, 421], "kinetic_energy_percent": {"O": 47, "Ge": 27, "Ca": 20}}, {"branches": 4, "range_cm-1": [433, 509], "kinetic_energy_percent": {"O": 86, "Ge": 11}}, {"branches": 6, "range_cm-1": [542, 607], "kinetic_energy_percent": {"O": 84, "Ge": 15}}, {"branches": 14, "range_cm-1": [707, 872], "kinetic_energy_percent": {"O": 88, "Ge": 12}}], "zero_point_energy_meV_per_atom": 70.0, "vibrational_free_energy_meV_per_atom": {"50 K": 70, "100 K": 68, "200 K": 59, "298 K": 42, "600 K": -46, "1000 K": -216}, "vibrational_entropy_J_per_K_mol_atoms": {"50 K": 1.4, "100 K": 5.2, "200 K": 13.2, "298 K": 19.9, "600 K": 34.6, "1000 K": 46.6}, "isochoric_heat_capacity_J_per_K_mol_atoms": {"50 K": 3.1, "100 K": 8.3, "200 K": 14.9, "298 K": 18.6, "600 K": 22.8, "1000 K": 24.1}, "isochoric_specific_heat_at_298_K_J_per_g_K": 0.553, "mean_on_site_force_constant_N_per_m": {"Ca": 108, "Zn": 157, "Ge": 556, "O": 257}, "rms_displacement_along_one_axis_at_298_K_Å": {"Ca": 0.096, "Zn": 0.088, "Ge": 0.08, "O": 0.103}, "rms_displacement_along_one_axis_at_0_K_Å": {"Ca": 0.051, "Zn": 0.043, "Ge": 0.038, "O": 0.06}, "rms_displacement_by_axis_at_298_K_Å": {"Ca": {"c": 0.084, "perpendicular to c": 0.101}, "Zn": {"c": 0.074, "perpendicular to c": 0.095}, "Ge": {"c": 0.075, "perpendicular to c": 0.082}, "O": {"c": 0.097, "perpendicular to c": 0.106}}}, "ground_state": {"method": "r²SCAN", "program": "dft", "energy_above_hull_meV_per_atom": 25, "magnetic_order": "none"}, "notes_on_the_results": {"notes": ["The zone's boundary is listed only where a wave doubles the cell. The softest mode there has 42% of its kinetic energy on Ge, 34% on O and 16% on Ca. O moves furthest."]}, "run_times": {"this_property": ["r²SCAN single point (23 atoms, 96 k-points): 3.4 min on 4 vCPUs (Intel Xeon).", "r²SCAN single point, 156 runs: from 10 s (23 atoms, 96 k-points) to 3.2 min (92 atoms, 24 k-points) on 16 vCPUs, summing to 2.3 h.", "r²SCAN DFPT permittivity and Born charges with their ground state (23 atoms, 36 k-points, further k-points of its own for the field's response): 24 s on 16 vCPUs (AMD EPYC).", "phonopy, phonon spectrum and thermal properties from given force constants (23 atoms): 7 s on 4 vCPUs (AMD EPYC).", "phonopy, phonon density of states from given force constants (23 atoms): 4 s on 4 vCPUs (AMD EPYC).", "phonopy, phonon dispersion from given force constants (23 atoms): 2 s on 4 vCPUs (AMD EPYC).", "Together these used 37 vCPU-hours."]}}